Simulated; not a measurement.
{"formula": "Sr3Cu2As4", "space_group": "C2/m", "property": "band gap", "method": {"name": "HSE06, without phonons or spin–orbit coupling", "program": "dft", "known_error": "In our tests HSE06 closed several narrow gaps, of up to 0.3 eV, and an optical one of 0.75 eV. A zero can also be false where the real crystal has a lower symmetry."}, "caution": "The crystal's structure or ground state is in some doubt; see the notes after the results.", "values": {"band_gap_eV": 0.0}, "structure": {"cell": {"a": 11.717, "b": 4.253, "c": 8.829, "beta": 102.44}, "sites": [["Sr", "2a", 0, 0, 0], ["Sr", "4i", 0.3562, 0, 0.34], ["Cu", "4i", 0.3713, 0, 0.7253], ["As", "4i", 0.0831, 0, 0.3623], ["As", "4i", 0.2833, 0, 0.9416]], "relaxed_in": "r²SCAN", "starting_structure": "a calculated one from the Alexandria database"}, "ground_state": {"method": "r²SCAN", "program": "dft", "energy_above_hull_meV_per_atom": 45, "band_gap_eV": 0.0, "magnetic_order": "none"}, "notes_on_the_results": {"notes": ["The bands touch, cross or nearly do, so any gap is under 0.05 eV.", "The band edges aren't followed once the gap has closed, so how far the bands overlap or have crossed is unknown.", "The remaining notes are on the crystal's structure and ground state.", "The ground state's bands, in r²SCAN, touch or overlap only slightly, and that functional can close a real gap."]}, "run_times": {"this_property": ["HSE06 single point with band energies (9 atoms, 80 k-points, bands at 8 k-points): 31 s on 16 vCPUs (AMD EPYC)."]}}